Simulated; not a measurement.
{"formula": "TmAg2In", "space_group": "Fm-3m", "property": "orbital make-up of the electronic states", "method": {"name": "r²SCAN, with Löwdin's projections of the states", "program": "our DFT code", "known_error": "In our tests on 61 crystals, our DFT code and VASP agreed within 0.05 eV on a centre and 1 point on a share nine times in ten, but another choice of orbitals often changes a share by 10 to 60% of itself, and typically moves a centre by 0.1 eV, or by 0.3 for an early metal's d and 0.7 for a metal's p."}, "notes": ["Our DFT code projects the states on free atoms' orbitals, made orthogonal by Löwdin's method, and our own script averages over energy, so counts and shares are approximate.", "A shell's centre is the mean energy of the middle 80% of its filled states, over all its element's atoms, and its marks are the means around their 10% and 90% points. Its count includes its share of the bonds, so a formally empty shell has one too.", "Energies are from the Fermi level, and states are counted down to −12 eV, or −17 for Tm 5d, In 5s and In 5p. A shell may have gaps between its marks, so its centre is a mean and needn't be a level. Weight in a distant band can pull a mark far out, and the centre too.", "Densities of states are of both spins, and are converged to about 5%, except beside narrow peaks and in dips. Those at the Fermi level are averaged over about 0.1 eV, so beside a steep edge they take in its tail.", "The rest of the states lies in shells that aren't named, such as most elements' outer s, or in no orbital, as between the atoms. Most metals' empty p shells aren't projected on, so their neighbours' counts and shares take in part of that weight.", "The d shell of Tm is wide enough to take in part of the neighbours' states, so its weight in the filled states and at the Fermi level can be too high.", "These states are calculated without spin–orbit coupling, which would split In 5p.", "The remaining notes are on the crystal's structure and ground state.", "Tm is calculated as trivalent, with its 4f electrons held in the core, so their moment and levels are left out. Its PAW file is pslibrary's, regenerated with an added f projector that was set by agreement with VASP."], "structure": {"cell": {"a": 6.877}, "sites": [["Tm", "4a", 0, 0, 0], ["Ag", "8c", 0.25, 0.25, 0.25], ["In", "4b", 0.5, 0.5, 0.5]], "relaxed_in": "r²SCAN", "starting_structure": "a measured one from the Crystallography Open Database"}, "values": {"filled_shells": {"Tm 5d": {"electrons_per_atom": 2.3, "centre_eV": -2.48, "lower_mark_eV": -6.3, "upper_mark_eV": -0.3}, "Ag 4d": {"electrons_per_atom": 9.7, "centre_eV": -5.37, "lower_mark_eV": -5.9, "upper_mark_eV": -4.6}, "In 5s": {"electrons_per_atom": 1.2, "centre_eV": -6.16, "lower_mark_eV": -7.9, "upper_mark_eV": -2.2}, "In 5p": {"electrons_per_atom": 2.7, "centre_eV": -2.66, "lower_mark_eV": -5.9, "upper_mark_eV": -0.5}}, "states_at_the_fermi_level_per_eV_per_atom": 0.33, "mean_states_per_eV_per_atom_in_ranges_from_the_fermi_level": {"−1.5 to 0 eV": 0.44, "−0.3 to 0 eV": 0.34, "0 to 0.3 eV": 0.28, "0 to 1.5 eV": 0.27}, "shares_at_the_fermi_level_percent": {"Tm 5d": 55, "In 5p": 24, "Ag 4d": 7, "In 5s": 2, "the rest": 13}, "states_at_the_fermi_level_per_eV_per_atom_of_its_element": {"Tm 5d": 0.71, "Ag 4d": 0.046, "In 5s": 0.021, "In 5p": 0.31}}, "ground_state": {"method": "r²SCAN", "program": "our DFT code", "energy_above_hull_meV_per_atom": 0, "magnetic_order_without_4f_moments": "none"}, "notes_on_the_results": {"notes": ["Within 1.5 eV of the Fermi level the density of states, per eV and atom and averaged over about 0.1 eV, is highest (0.51) at −0.50 eV. Within 1.5 eV of the Fermi level it is lowest (0.20) at +0.60 eV."]}, "run_times": {"this_property": ["Our DFT code, r²SCAN single point with density of states (4 atoms, 9×9×9 k-mesh, 17×17×17 k-mesh for the density of states): 15 s on 4 vCPUs (AMD EPYC)."]}}